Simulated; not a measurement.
{"formula": "RbLiSeO3·2H2O", "space_group": "P1", "property": "refractive index and optical absorption", "method": {"name": "r²SCAN by independent particles, moved to HSE06's gap, without excitons, local fields, phonons or spin–orbit coupling", "program": "dft", "known_error": "In our tests on 54 crystals with direct gaps over 1.2 eV, it missed the refractive index measured below the gap by 3% on average, while Abbe numbers were about a quarter too high, and absorption near the edge was often only half the measured."}, "notes": ["Coordinates of k are in the reciprocal axes of the conventional cell.", "The remaining notes are on the crystal's structure and ground state.", "The gap in r²SCAN is typically 20 to 30% too narrow, by our tests."], "values": {"refractive_index_at_long_wavelengths": 1.58, "electronic_permittivity": 2.5, "refractive_index_at_589_nm": 1.6, "refractive_index_at_589_nm_by_polarisation": {"at 28° from a": 1.56, "at 15° from c": 1.62, "at 15° from b": 1.63}, "birefringence_at_long_wavelengths": 0.064, "birefringence_at_589_nm": 0.069, "abbe_number": 48, "onset_of_direct_absorption_at_1_per_μm_eV": 6.37, "onset_above_band_gap_eV": 0.39, "onset_of_direct_absorption_at_10_per_μm_eV": 6.44, "direct_absorption_at_589_nm_per_μm": 0, "efficiency_of_an_ideal_solar_cell_0.5_μm_thick_by_direct_absorption_percent": 0.0}, "structure": {"cell": {"a": 4.639, "b": 5.776, "c": 6.402, "alpha": 65.51, "beta": 75.95, "gamma": 89.43}, "sites": [["Rb", "1a", 0, 0, 0], ["Li", "1a", 0.3236, 0.2882, 0.3854], ["H", "1a", 0.4139, 0.47, 0.9667], ["H", "1a", 0.7271, 0.3377, 0.5702], ["H", "1a", 0.7553, 0.478, 0.9721], ["H", "1a", 0.7323, 0.0775, 0.5674], ["Se", "1a", 0.248, 0.7179, 0.543], ["O", "1a", 0.0729, 0.5304, 0.4564], ["O", "1a", 0.0673, 0.9853, 0.4649], ["O", "1a", 0.1235, 0.5785, 0.8448], ["O", "1a", 0.5539, 0.3894, 0.0641], ["O", "1a", 0.5882, 0.189, 0.6088]], "relaxed_in": "r²SCAN", "starting_structure": "a calculated one from the Alexandria database"}, "ground_state": {"method": "r²SCAN", "program": "dft", "energy_above_hull_meV_per_atom": 0, "magnetic_order": "none"}, "notes_on_the_results": {"notes": ["Every transition is moved up by 0.98 eV, which makes the least direct gap 6.37 eV, as in HSE06. The band gap in HSE06 is 5.98 eV, and without phonons nothing is absorbed between the two.", "The transition across r²SCAN's least direct gap, at the zone-boundary point k = (0, 0.5, 0.5), is allowed: its Kane energy 2|p|²/m is 1.25 eV, as a mean over polarisations.", "The polarisations' onsets lie close together: their spread, from where one reaches 1 per μm to where all do, is 0.04 eV.", "Up to 13 eV, the mean ε₂, smoothed by 0.1 eV, has 5 peaks, of which the lowest in energy and the most prominent are 1.9 at 6.7 eV, 2.4 at 7.4 eV, 1.6 at 9.0 eV and 2.7 at 11.7 eV.", "The onsets share the error of HSE06's gap. In our tests on crystals other than halides to which it gave 4 to 6 eV, HSE06 missed 14 measured band gaps by 0.4 eV on average, nearly always too narrow, and 28 edges of absorption by as much, either way."]}, "run_times": {"this_property": ["HSE06 single point with band energies (12 atoms, 36 k-points, bands at 8 k-points): 10 s on 16 vCPUs (AMD EPYC).", "r²SCAN single point with independent-particle optics (12 atoms, 112 k-points, 66 bands, k·p interpolation between the k-points): 81 s on 4 vCPUs (Intel Xeon).", "r²SCAN single point with independent-particle optics (12 atoms, 112 k-points, 1 k-point for the optics, 23 empty bands): 40 s on 4 vCPUs (Intel Xeon).", "Together these used 11 vCPU-minutes."]}}